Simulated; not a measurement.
{"formula": "BaCuO2", "space_group": "C2/m", "property": "magnetic ordering temperature, exchange couplings and magnons", "method": {"name": "r²SCAN+U (U = 3 eV on Cu) fit to collinear orders' energies, with a classical Monte Carlo", "program": "The DFT code and UppASD 6.0.2", "known_error": "Our tests had too few crystals with such spins to give its error."}, "notes": ["The couplings are from the energies of collinear orders, with the relaxed crystal held. 28 runs were made, in cells of up to 32 atoms. The k-meshes have 30 to 112 points.", "The magnons are from linear spin-wave theory without anisotropy.", "Without a U, this fit gave KCuF₃ five times its measured temperature, so with spins on Cu its temperatures may be far too high.", "The Curie–Weiss temperature is much rougher than an ordering temperature, and can have the wrong sign where couplings compete.", "A coupling's neighbours are the number of such pairs that an atom of its first site has, on average.", "With the same couplings, quantum spins S would have mean-field and Curie–Weiss temperatures (S + 1)/S times as large as these classical ones.", "With a U the couplings and magnons may still be too strong. Classical spins order too low, which can hide that in the temperature.", "The remaining notes are on the crystal's structure and ground state.", "In our tests on ten oxides and oxychlorides of divalent Cu, the gap in r²SCAN with a U missed measured ones by 0.4 eV on average, and was from 1.0 too narrow to 0.4 too wide.", "r²SCAN+U can choose the wrong magnetic order, or give one to a crystal that really has none.", "With a U, an order of the d orbitals can distort a crystal far more than it really does."], "caution": "Some of these results are doubtful; see the notes after them.", "values": {"neel_temperature_K": 5.9, "mean_field_temperature_K": 8.4, "curie_weiss_temperature_K": -13, "model_keeps_the_order": true, "magnon_bandwidth_meV": 5.6, "fastest_magnon_speed_km_per_s": 3.5, "slowest_magnon_speed_km_per_s": 0.96, "mean_spins_with_what_they_induce_μB": {"Cu": 1.0}, "chief_couplings": [{"pair": "Cu–Cu", "distance_Å": 4.11, "neighbours": 2, "spins": "opposed", "J_meV": -0.5}, {"pair": "Cu–Cu", "distance_Å": 4.19, "neighbours": 2, "spins": "opposed", "J_meV": -0.26}, {"pair": "Cu–Cu", "distance_Å": 4.19, "neighbours": 2, "spins": "parallel", "J_meV": -0.24}, {"pair": "Cu–Cu", "distance_Å": 6.31, "neighbours": 2, "spins": "opposed", "J_meV": -0.05}, {"pair": "Cu–Cu", "distance_Å": 7.52, "neighbours": 2, "spins": "opposed", "J_meV": -0.06}, {"pair": "Cu–Cu", "distance_Å": 7.62, "neighbours": 2, "spins": "opposed", "J_meV": -0.28}, {"pair": "Cu–Cu", "distance_Å": 7.62, "neighbours": 2, "spins": "opposed", "J_meV": -0.26}, {"pair": "Cu–Cu", "distance_Å": 8.21, "neighbours": 2, "spins": "parallel", "J_meV": -0.07}]}, "structure": {"cell": {"a": 7.306, "b": 4.106, "c": 6.419, "beta": 113.91}, "sites": [["Ba", "2a", 0, 0, 0], ["Cu", "2d", 0, 0.5, 0.5], ["O", "4i", 0.4073, 0, 0.2056]], "relaxed_in": "r²SCAN+U (U = 3 eV on Cu)", "starting_structure": "a calculated one from the Alexandria database"}, "ground_state": {"method": "r²SCAN+U", "program": "dft", "energy_above_hull_meV_per_atom": 214, "magnetic_order": "antiferromagnetic"}, "notes_on_the_results": {"notes": ["They are fitted to E = −Σ J e·e over pairs of unit vectors, so a positive J favours parallel spins. There are 13 couplings, out to 8.2 Å, which take in those of longer bonds. Of the couplings, 5 are too small to tell from none, and taken as none. The fit misses the energies by 0.06 meV per spin, where those energies span 2.8 meV per spin. So large a misfit could hide weak couplings that matter, so the results are rough.", "All of one atom's couplings add up to: Cu +2.17 meV. In such a sum each counts as positive where it favours this order. In the model, parallel spins lie 2.8 meV per spin above this order, with the structure held.", "In the model this order is stable against every small turn, so no spiral, canting or other order lies lower.", "The remaining notes are on the crystal's structure and ground state.", "The crystal's relaxation began in space group R-3m with 4 atoms in the primitive cell, and didn't keep that symmetry.", "The crystal lies 214 meV per atom above another structure of this formula, one from the Materials Project in space group Cmcm."]}, "run_times": {"this_property": ["r²SCAN+U single point, 28 runs (spin-polarised): from 9 s (8 atoms, 112 k-points) to 63 s (32 atoms, 30 k-points) on 16 vCPUs, summing to 13 min.", "UppASD, classical Heisenberg Monte Carlo temperature scan with the model's ground state and spin waves (2 spins and 16 couplings per cell, supercells of some thousands of spins): 25 s on 16 vCPUs (AMD EPYC).", "Together these used 3.6 vCPU-hours."]}}